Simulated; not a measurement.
{"formula": "Cd3SeS2", "space_group": "Fdd2", "property": "self-trapping of a carrier as a small polaron", "of": {"carrier": "hole"}, "method": {"name": "r²SCAN+rVV10 supercell at one k-point, searched from several distortions in PBEsol, with the carrier's self-interaction avoided by taking its energy from an orbital of the distorted, neutral cell and its forces from a run with a twentieth of it, and corrected for the cell's size", "program": "VASP 6.6.1, with our DFT code for the permittivities, and pydefect 0.10.1 for the correction", "known_error": "In 34 cases in oxides and halides, of which only three were free holes, it agreed with measurement on whether a carrier traps itself."}, "notes": ["Only a few of the crystal's bonds and sites were distorted, so a trap elsewhere isn't ruled out.", "The remaining notes are on the crystal's structure and ground state.", "The gap in r²SCAN+rVV10 is typically 20 to 30% too narrow, by our tests."], "structure": {"cell": {"a": 8.391, "b": 25.18, "c": 11.857}, "sites": [["Cd", "16b", 0.0003, 0.2462, 0], ["Cd", "16b", 0.007, 0.0815, 0.5045], ["Cd", "16b", 0.0073, 0.4174, 0.5066], ["Se", "16b", 0.0007, 0.3317, 0.1283], ["S", "8a", 0, 0, 0.1292], ["S", "8a", 0, 0, 0.6293], ["S", "16b", 0.0004, 0.1656, 0.1284]], "relaxed_in": "r²SCAN+rVV10", "starting_structure": "a calculated one from the Alexandria database"}, "values": {"trapping_energy_eV": 0.0}, "ground_state": {"method": "r²SCAN+rVV10", "program": "our DFT code", "energy_above_hull_meV_per_atom": 5, "magnetic_order": "none"}, "notes_on_the_results": {"notes": ["The supercell has 72 atoms, and its images lie 11.9 Å apart. In that cell, at one mean-value k-point, away from Γ, VASP relaxed five starting distortions with PBEsol, and then with r²SCAN+rVV10 the lowest that stayed localised and the likeliest that didn't. In r²SCAN+rVV10, at that k-point, the undistorted cell's highest filled orbital is 48% on S, 32% on Se and 20% on Cd, counting only what lies within spheres about the atoms.", "No self-trapped hole was found. Held on a pair of Se that were 4.24 Å apart, it costs 0.40 eV more than a free hole at the valence-band top, and is on the verge of spreading out. So the trapping energy is given as 0. A large polaron, wider than the cell, isn't ruled out.", "A starting distortion around a single atom was calculated for S, Se and Cd. A lower state may have been missed, since the starting structures covered two of the three sites of S and one of the three sites of Cd. The valence-band top is mixed with Cd's 4d levels, which r²SCAN+rVV10 puts too high. That favours a free hole, so a hole that would trap itself may have been missed."]}, "run_times": {"this_property": ["Our DFT code, r²SCAN single point (24 atoms, 25 k-points): 76 s on 4 vCPUs (AMD EPYC).", "Our DFT code, r²SCAN single point (24 atoms, 75 k-points): 25 s on 16 vCPUs (AMD EPYC).", "Our DFT code, r²SCAN single point with band energies (24 atoms, 25 k-points, bands at 33 k-points): 31 s on 16 vCPUs (AMD EPYC).", "Our DFT code, r²SCAN single point with band energies (24 atoms, 25 k-points, bands at 4 k-points): 43 s on 4 vCPUs (AMD EPYC).", "Our DFT code, r²SCAN DFPT Γ-point phonons, permittivity and Born charges with their ground state (24 atoms, 48 k-points, 160-point k-mesh for the density and further k-points of its own for the field's response): 8.0 min on 16 vCPUs (AMD EPYC).", "pydefect, finite-size charge corrections, 3 runs: 3 to 4 s each on 4 vCPUs (AMD EPYC), summing to 10 s."]}}